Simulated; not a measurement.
{"formula": "CaEuFeNbO6", "space_group": "F-43m", "property": "band gap", "method": {"name": "HSE06, without phonons or spin–orbit coupling", "program": "our DFT code", "known_error": "In our tests on three rock-salt chalcogenides of divalent europium, HSE06's gap was 1 to 1.5 eV narrower than the measured one, and we have no test on its other compounds."}, "notes": ["With divalent europium this gap depends on the code: VASP's is usually about 0.3 eV narrower than our DFT code's.", "HSE06 can hold up moments and open a false gap in a compound that is really a metal, as many with one d electron or a mixed valence are.", "HSE06 with spin–orbit coupling isn't set up here for magnets.", "The remaining notes are on the crystal's structure and ground state.", "r²SCAN can make the volume of a compound of divalent Eu 5% too small.", "r²SCAN+U can choose the wrong magnetic order, or give one to a crystal that really has none."], "caution": "The crystal's structure or ground state is in some doubt; see the notes after the results.", "structure": {"cell": {"a": 7.903}, "sites": [["Ca", "4a", 0, 0, 0], ["Eu", "4b", 0.5, 0.5, 0.5], ["Fe", "4c", 0.25, 0.25, 0.25], ["Nb", "4d", 0.75, 0.75, 0.75], ["O", "24g", 0.5012, 0.25, 0.25]], "relaxed_in": "r²SCAN+U (U = 2.5 eV on Fe)", "starting_structure": "a calculated one from the Alexandria database"}, "values": {"band_gap_eV": 0.6, "gap_type": "direct", "valence_top_at": "Γ", "conduction_bottom_at": "Γ", "least_direct_gap_eV": 0.6, "band_gap_with_spin_orbit_eV": null, "sizes_of_the_largest_moments_within_atomic_spheres_μB": {"Eu": 6.83, "Fe": 4.03, "O": 0.1}}, "ground_state": {"method": "r²SCAN+U", "program": "our DFT code", "energy_above_hull_meV_per_atom": 89, "band_gap_eV": 0.0, "magnetic_order": "ferrimagnetic"}, "notes_on_the_results": {"notes": ["Both edges belong to the majority spin.", "The structure was relaxed as a metal's, since r²SCAN+U leaves it no gap.", "The remaining notes are on the crystal's structure and ground state.", "r²SCAN puts europium's filled 4f states too high, which often closes a gap, and then makes its magnetic order unreliable. In that functional the crystal's electrons nearly fill whole bands, so the real one may well be a semiconductor."]}, "run_times": {"this_property": ["Our DFT code, HSE06 single point with band energies, 2 runs (10 atoms, 5×5×5 k-mesh, spin-polarised): 35 s (bands at 3 k-points) and 44 s (bands at 2 k-points) on 16 vCPUs (Intel Xeon).", "Our DFT code, PBEsol+U single point (10 atoms, 3×3×3 k-mesh, spin-polarised): 9 s on 4 vCPUs (Intel Xeon).", "Our DFT code, HSE06 single point (10 atoms, 5×5×5 k-mesh, spin-polarised): 21 s on 16 vCPUs (AMD EPYC).", "Together these used 27 vCPU-minutes."]}}